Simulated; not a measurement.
{"formula": "TlPt(SO4)2", "space_group": "C2/m", "property": "magnetic ground state among collinear orders", "method": {"name": "r²SCAN", "program": "dft", "known_error": "On insulators without a U in our tests, it told rightly whether a magnet has a net moment or is an antiferromagnet in 124 of 135, missed measured ordered moments by 0.4 μB on average, and gave an order to 9 of 22 that really have none. Its competing phases and elements may have used any of our builds. Put on one zero, their energies agreed within 0.13 meV per atom in nine of ten, but about one magnetic run in fifty ended in another state."}, "notes": ["The moments are spins alone, and a site's is that within a sphere whose radius is about 0.4 of its atom's shortest bond.", "A label such as O1 counts that element's sites, in the structure's order.", "The values with spin–orbit coupling rest on a further run, with no atom moved and the spins started along c. All the others leave it out.", "The magnetic orders were compared without spin–orbit coupling, which is strong on Pt, and can change which is lowest."], "caution": "Some of these results are doubtful; see the notes after them.", "values": {"magnetic_order": "antiferromagnetic", "kind_of_order_is_decided_in_this_method": true, "net_moment_μB_per_formula_unit": 0.0, "site_moments_μB": {"Pt": [0.54, -0.54], "O1": [0.06, -0.06]}, "with_spin_orbit": {"sizes_of_spin_moments_μB": {"Pt": 0.53}}, "without_it_on_the_same_k_points": {"sizes_of_spin_moments_μB": {"Pt": 0.54}}, "list_of_orders": [{"order": "the ground state's order (spins opposed in all of the Pt–Pt pairs at 4.96 Å and all at 8.30 Å)", "energy_meV_per_magnetic_atom": -8.1}, {"order": "spins opposed in all of the Pt–Pt pairs at 4.96 Å and none at 8.30 Å", "energy_meV_per_magnetic_atom": -8.1}, {"order": "spins opposed in half of the Pt–Pt pairs at 4.96 Å and none at 8.30 Å", "energy_meV_per_magnetic_atom": -5.4}, {"order": "spins opposed in half of the Pt–Pt pairs at 4.96 Å and all at 8.30 Å", "energy_meV_per_magnetic_atom": -5.3}, {"order": "parallel spins", "energy_meV_per_magnetic_atom": 0}]}, "structure": {"cell": {"a": 8.505, "b": 5.124, "c": 8.303, "beta": 92.19}, "sites": [["Tl", "2a", 0, 0, 0], ["Pt", "2c", 0, 0, 0.5], ["S", "4i", 0.3816, 0, 0.6908], ["O", "4i", 0.2709, 0, 0.5536], ["O", "4i", 0.3189, 0, 0.8506], ["O", "8j", 0.0105, 0.2627, 0.3181]], "relaxed_in": "r²SCAN", "starting_structure": "a calculated one from the Alexandria database"}, "ground_state": {"method": "r²SCAN", "program": "dft", "energy_above_hull_meV_per_atom": 15}, "notes_on_the_results": {"notes": ["By their coarse meshes of k-points, the list's energies can be several meV off.", "Spins are opposed in all of the Pt–Pt pairs at 4.96 Å and in none at 5.12 Å.", "This is the lowest state found from seven collinear starts. The list's distances and energies, per Pt, are from rougher runs with fewer k-points, on the structure relaxed from parallel spins. With the two compared states relaxed and with the full k-points, this state lies 8.1 meV per Pt below parallel spins. The list leaves out further states, from −0.1 up.", "Without a U, the gap in r²SCAN of a compound with moments on an open d shell can be several times too narrow."]}}